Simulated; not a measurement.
{"formula": "Na2BiNpSe4", "space_group": "P2/m", "property": "Mössbauer parameters", "of": {"nucleus": "237Np"}, "method": {"name": "r²SCAN+rVV10", "program": "dft", "known_error": "In our tests its isomer shifts missed 6 measured ones by 6 mm/s on average, of a range of 92."}, "notes": ["The parameters are for atoms at rest. They are calculated with harder PAW data than usual. Velocities are for the γ ray of 59.54 keV. The coupling is eQVzz, for the ground level's tabulated quadrupole moment Q of +3886 mb (Stone, IAEA, INDC(NDS)-0833, 2021).", "The isomer shift is against NpAl₂, from the density at the nucleus by a straight line that is fitted to the measured shifts of 6 sites. So few sites, of which only one is in a metal, make the known error itself unsure. The one of Np(VI) was missed by 16 mm/s when it was left out of the fit. We haven't compared this nucleus's calculated couplings with measured ones.", "Spin–orbit coupling is left out, which can move the gradients at and beside Bi and Np. In our tests it moved some heavy elements' by next to nothing, and Bi's in Bi₂Se₃ by over half.", "The gradients are those of the magnetic state, whose order, uneven filling of the orbitals or slight distortion can give a site a gradient or an asymmetry that the structure's symmetry forbids.", "The remaining notes are on the crystal's structure and ground state.", "A partly filled 5f shell has several states in r²SCAN, and a calculation can end in one that is up to 0.1 eV per atom above the lowest, with another gap and another ranking of the magnetic orders.", "The ground state's moments on neptunium are the spins alone, without the orbital moments that spin–orbit coupling brings. The real moments on neptunium, and their order, may be quite different, or they may vanish.", "r²SCAN puts the filled 5f levels of neptunium too high and the empty ones too low, so the real gap may be much wider than r²SCAN's.", "The ground state's two gaps alone don't show whether spin–orbit coupling has inverted the bands.", "With spin–orbit coupling a gap in r²SCAN+rVV10 is usually too narrow, unless the bands are inverted, so it needn't be nearer the real one than the gap without.", "r²SCAN+rVV10 can choose the wrong magnetic order, or give one to a crystal that really has none."], "caution": "The crystal's structure or ground state is in some doubt; see the notes after the results.", "values": {"sites": {"Np": {"isomer_shift_mm_per_s": 23, "quadrupole_coupling_mm_per_s": null}}}, "structure": {"cell": {"a": 7.292, "b": 4.213, "c": 7.335, "beta": 109.44}, "sites": [["Na", "1a", 0, 0, 0], ["Na", "1e", 0.5, 0.5, 0], ["Bi", "1f", 0, 0.5, 0.5], ["Np", "1g", 0.5, 0, 0.5], ["Se", "2m", 0.2475, 0, 0.7414], ["Se", "2n", 0.2536, 0.5, 0.2592]], "relaxed_in": "r²SCAN+rVV10", "starting_structure": "a calculated one from the Alexandria database"}, "ground_state": {"method": "r²SCAN+rVV10", "program": "dft", "energy_above_hull_meV_per_atom": 5, "magnetic_order": "antiferromagnetic", "kind_of_order_is_decided_in_this_method": false}, "notes_on_the_results": {"notes": ["At Np the calculation gives a quadrupole coupling eQVzz of +7.58 mm/s, from Vzz = +3.87 along c and η = 0.85, with Vzz in 10²¹ V/m².", "No quadrupole coupling is given as a value, since the f shell may be partly filled, and this calculation can't be relied on for which of its orbitals are filled.", "No hyperfine field is given, since at Np it usually comes mostly from the 5f electrons' orbital moment, which needs spin–orbit coupling.", "The remaining notes are on the crystal's structure and ground state.", "The magnetic order is undecided, since the lowest states are too close to rank with confidence."]}, "run_times": {"this_property": ["r²SCAN+rVV10 single point with electric field gradients, with its SCF unconverged (16 atoms, 144 k-points, spin-polarised, 800 eV cutoff): 22 min on 16 vCPUs (Intel Xeon).", "r²SCAN+rVV10 single point with electric field gradients (16 atoms, 144 k-points, spin-polarised, 800 eV cutoff): 6.5 min on 32 vCPUs (AMD EPYC).", "Together these used 9.4 vCPU-hours."]}}